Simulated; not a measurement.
{"formula": "MoNi4", "space_group": "I4/m", "property": "phonon-limited electrical resistivity", "method": {"name": "Harmonic phonons and their coupling to the electrons by linear response in r²SCAN, without spin–orbit coupling, and then the Boltzmann equation, whose result our own script scales to the converged plasma energy", "program": "dft", "known_error": "In our tests it gave 0.35 to 1.6 times the measured resistivities of 37 compounds, and typically 0.85 times."}, "notes": ["The mesh of phonons stands for a supercell 11 Å wide. The electrons' smearing of 0.4 eV, with which the phonons were calculated, can hide a weak charge-density wave. For the sums over the Fermi surface, the phonons and their coupling were interpolated onto a much denser mesh.", "The resistivity that is given without an axis is the inverse of the conductivity's mean over directions, the mean free path is a mean too, and the plasma energy a root mean square.", "Spin fluctuations are left out, and if they are strong here they would add to the resistivity.", "In our tests on 20 superconductors, λ in r²SCAN was typically 1.5 times the value inferred from experiment."], "caution": "Some of these results are doubtful; see the notes after them.", "values": {"resistivity_300K_microohm_cm": 33, "resistivity_by_axis_300K_microohm_cm": {"a": 38, "c": 26}, "resistivity_rise_300K_percent_per_K": 0.38, "resistivity_77K_microohm_cm": 3.8, "resistivity_of_8nm_wire_along_best_of_three_axes_300K_microohm_cm": 37, "current_weighted_mean_free_path_300K_nm": 3.8, "drude_lifetime_300K_fs": 14, "electronic_thermal_conductivity_by_wiedemann_franz_300K_W_per_m_K": 22, "plasma_energy_eV": 3.3, "plasma_energy_by_axis_eV": {"a": 3.0, "c": 3.8}, "root_mean_square_fermi_speed_1e6_m_per_s": 0.2, "states_of_both_spins_at_fermi_level_per_eV_per_atom": 1.19, "electron_phonon_coupling_lambda": 0.31, "transport_electron_phonon_coupling": 0.35, "phonon_energy_below_which_half_of_the_transport_coupling_lies_meV": 23, "phonon_energy_below_which_half_of_the_resistivity_at_77K_lies_meV": 21}, "structure": {"cell": {"a": 5.673, "c": 3.52}, "sites": [["Mo", "2a", 0, 0, 0], ["Ni", "8h", 0.1988, 0.4008, 0]], "relaxed_in": "r²SCAN", "starting_structure": "a measured one from the Crystallography Open Database"}, "measured": ["The measured resistivity is 48 μΩ cm, of which 8 μΩ cm remains at 4 K, at 298 K, on a slowly cooled, ordered sample (Lei et al., 1985).", "A measured resistivity includes scattering by defects, and in a magnet by spins."], "ground_state": {"method": "r²SCAN", "program": "dft", "energy_above_hull_meV_per_atom": 6, "magnetic_order": "none"}, "notes_on_the_results": {"notes": ["The density of states is averaged over much less than 0.1 eV, and a mean over that range differs from it.", "In μΩ cm, the resistivity is 1207 times the transport coupling, λ_tr, over the square of the plasma energy in eV, times 0.93 for how fully 300 K excites the phonons, and times 0.92 for the rest: the current favours the states that scatter least, and the bands change within kT of the Fermi level. The rise with temperature and the value at 77 K are by Ziman's formula, which at 77 K lay 10 to 80% above the full Boltzmann equation in our tests.", "The wire is a square one along c, the best of three directions at right angles, whose walls scatter every electron diffusely. Wires in other directions may differ: in our two tests on cubic metals, they gave up to 7% more in NiAl, and about twice as much in ReO₃.", "The mean free path isn't scaled to the converged plasma energy, and its convergence with the mesh for the Fermi surface wasn't checked. With an eighth of the points on the mesh for the Fermi surface, the resistivity comes out 1% lower, and the wire's differs by 1%. The full mesh's density of states is within 3% of the converged one. The phonons' own mesh wasn't refined."]}, "run_times": {"this_property": ["r²SCAN single point, 2 runs (5 atoms): 6 s (160 k-points) and 15 s (1,440 k-points) on 4 vCPUs (AMD EPYC).", "r²SCAN relaxation (5 atoms, 768 k-points, 4 steps): 14 s on 4 vCPUs (AMD EPYC).", "r²SCAN DFPT electron–phonon coupling with its ground state, Boltzmann resistivity and Eliashberg equations (5 atoms, 648 k-points, 24-point q-mesh, 12,288-point fine k- and q-mesh): 14 min on 60 vCPUs (Intel Xeon).", "Together these used 14 vCPU-hours."]}}